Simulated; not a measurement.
{"formula": "IrAuSb4", "space_group": "P2_1/c", "property": "Mössbauer parameters", "of": {"nucleus": "193Ir"}, "method": {"name": "r²SCAN", "program": "dft", "known_error": "These runs use's own PAW data, which differ from the ground state's."}, "notes": ["Spin–orbit coupling is left out, which can move the gradients at and beside Ir, Au and Sb. In our tests it moved some heavy elements' by next to nothing, and Bi's in Bi₂Se₃ by over half."], "values": {"sites": {"Ir": {"isomer_shift_mm_per_s": -0.36, "quadrupole_splitting_mm_per_s": -1.39, "Vzz_1e21_V_per_m2": -8.16, "asymmetry": 0.8, "Vzz_axis": "at 73° to its shortest bond (to Sb)"}}}, "structure": {"cell": {"a": 6.564, "b": 6.55, "c": 6.555, "beta": 90.52}, "sites": [["Ir", "2a", 0, 0, 0], ["Au", "2d", 0.5, 0, 0.5], ["Sb", "4e", 0.1111, 0.1297, 0.6318], ["Sb", "4e", 0.3645, 0.6195, 0.6156]], "relaxed_in": "r²SCAN", "starting_structure": "a calculated one from the Alexandria database"}, "ground_state": {"method": "r²SCAN", "program": "dft", "energy_above_hull_meV_per_atom": 27, "magnetic_order": "none"}, "notes_on_the_results": {"notes": ["The parameters are for atoms at rest. Velocities are for the γ ray of 73 keV. The splitting has the sign of eQVzz, for the ground level's tabulated quadrupole moment Q of +751 mb (Stone, IAEA, INDC(NDS)-0833, 2021).", "By Löwdin's projections in the DFT code, Ir's d orbitals hold 8.16 electrons, and dxy + dx²−y² − (dxz + dyz)/2 − dz² is −0.11, with z along the axis of Vzz. These counts move charge from anions to cations, so they compare only between sites with like neighbours, and to about 0.03 electron. A positive imbalance makes Vzz more positive, but uneven p orbitals, which aren't counted, often outweigh it.", "The isomer shift is against Ir metal, from the density at the nucleus by a straight line that is fitted to the measured shifts of 7 sites. So few sites make the known error itself unsure, and five of them are complex ions, which we calculated in salts of our own choice."]}, "run_times": {"this_property": ["r²SCAN single point with electric field gradients (12 atoms, 686 k-points): 67 s on 16 vCPUs (Intel Xeon).", "r²SCAN single point with electric field gradients on a coarser k-mesh as a check (12 atoms, 320 k-points): 1.8 min on 4 vCPUs (Intel Xeon).", "r²SCAN single point (12 atoms, 320 k-points): 20 s on 16 vCPUs (AMD EPYC).", "Together these used 31 vCPU-minutes."]}}